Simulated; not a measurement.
{"formula": "Co2Rh", "space_group": "C2/m", "property": "electric field gradients and quadrupole couplings", "method": {"name": "r²SCAN", "program": "dft", "known_error": "In our tests on 74 crystals, none a known magnet or with a U, 83 quadrupole couplings lay typically 10% from the measured ones, but small ones can be far off, and in four salts with nearly degenerate d orbitals Fe's Mössbauer splittings were mostly 1.6 to 3 times too large."}, "notes": ["The gradients are for atoms at rest. Vzz is the tensor's principal value of largest size. A coupling is the size of eQVzz/h, for the isotope's tabulated quadrupole moment Q (Stone, IAEA, INDC(NDS)-0833, 2021). A site's number counts its element's sites in the structure's order.", "The gradients are those of the magnetic state, whose order, uneven filling of the orbitals or slight distortion can give a site a gradient or an asymmetry that the structure's symmetry forbids. Where it makes a site's atoms differ, the largest is given. An NQR line leaves out the hyperfine field of that order, which would split it.", "The remaining notes are on the crystal's structure and ground state.", "r²SCAN puts the magnetic metals Cr, Fe and Co too low in energy beside many of their compounds, so one that has been made can seem unstable, most of all where that element is among its competing phases.", "r²SCAN can give a metal moments that are too large, or that the real one lacks, and can choose the wrong order."], "caution": "Some of these results are doubtful; see the notes after them.", "structure": {"cell": {"a": 9.15, "b": 2.752, "c": 6.073, "beta": 108.82}, "sites": [["Co", "4i", 0.0259, 0, 0.2495], ["Co", "4i", 0.346, 0, 0.9589], ["Rh", "4i", 0.3323, 0, 0.3851]], "relaxed_in": "r²SCAN", "starting_structure": "a calculated one from the Alexandria database"}, "values": {"sites": {"Co1": {"Vzz_1e21_V_per_m2": 2.45, "asymmetry": 0.58, "Vzz_axis": "along c", "isotope": "59Co", "quadrupole_coupling_size_MHz": 24.9, "highest_NQR_line_MHz": 5.15}, "Co2": {"Vzz_1e21_V_per_m2": -1.48, "asymmetry": 0.12, "Vzz_axis": "along c (towards a neighbouring Rh)", "isotope": "59Co", "quadrupole_coupling_size_MHz": 15.0, "highest_NQR_line_MHz": 3.21}, "Rh": {"Vzz_1e21_V_per_m2": 1.11, "asymmetry": 0.3}}}, "ground_state": {"method": "r²SCAN", "program": "dft", "energy_above_hull_meV_per_atom": 10, "magnetic_order": "ferromagnetic"}, "notes_on_the_results": {"notes": ["By Löwdin's projections, Co1's d orbitals hold 7.64 electrons, and dxy + dx²−y² − (dxz + dyz)/2 − dz² is +0.07, with z along the axis of Vzz; Co2's d orbitals hold 7.69 electrons, and dxy + dx²−y² − (dxz + dyz)/2 − dz² is −0.03, with z along the axis of Vzz. These counts move charge from anions to cations, so they compare only between sites with like neighbours, and to about 0.03 electron. A positive imbalance makes Vzz more positive, but uneven p orbitals, which aren't counted, often outweigh it.", "At Rh, a coarser mesh of k-points may change the gradient by up to a quarter, or by 0.04 × 10²¹ V/m² where it is small.", "The remaining notes are on the crystal's structure and ground state.", "The ground state leaves out spin–orbit coupling, which is strong on Rh, and can change or remove the moments, and with them the order and any gap."]}, "run_times": {"this_property": ["r²SCAN single point with electric field gradients, 2 runs (6 atoms, spin-polarised): 77 s (2,940 k-points) and 2.9 min (6,075 k-points) on 16 vCPUs (AMD EPYC).", "r²SCAN single point (6 atoms, 1,440 k-points, spin-polarised): 56 s on 16 vCPUs (AMD EPYC).", "Together these used 82 vCPU-minutes."]}}